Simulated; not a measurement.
{"material": "amorphous Si₇₀Ge₂₀Sr₁₀ oxide", "family": "silicate glasses and oxynitrides", "design": {"base": "Si", "second": "Sr", "second_percent": 10, "third": "Ge", "third_percent": 20, "fourth": null, "fourth_percent": 0, "nitrogen": 0}, "nominal_atomic_percent": {"Ge": 6.9, "O": 65.52, "Si": 24.14, "Sr": 3.45}, "method": "One cell of this glass, which learned potentials quenched from the melt and DFT then relaxed. One cell's values scatter about the glass's. Springs kept the hot anions from pairing. So fast a quench leaves more disorder than a real glass has, and the composition may really crystallise or unmix. VASP then calculated the cells in r²SCAN+rVV10 at one k-point, without spin. A learned potential proposes how the ions follow a strain or a field, and directions in which it slides are pinned. That can leave one cell's modulus a fifth too high. The moduli are Voigt's averages, an upper bound. Neighbours are counted within 1.32 times the cation's usual distance to its three nearest anions, and their means are over the cations. The mean bond length averages each kind of bond's median. The formation energy is from the elements' crystals and molecules, with no correction. The electrons' responses are plain r²SCAN's. The spectrum is of independent electrons on a finer mesh, with the empty bands raised by HSE06's shift. Tauc's line is fitted where α is 30,000 to 200,000 per cm, and no gap is given where it ends well below the cells' lowest transitions. The index is at 633 nm, from ε∞ in a finite field, with that spectrum's dispersion.", "check_against_measurements": {"summary": "Against measurements on dense films and bulk glasses of oxides and oxynitrides, this method's mean error, and its root-mean-square error in a change, were: density 1% low and 5% (45 cases); Young's modulus 18% low and 21% (29 cases); index 1% high and 3% (34 cases); dielectric constant κ 3% low and 37% (76 cases); Tauc gap 13% low and 23% (31 cases, and 1 with no value). Over amorphous materials of all sorts, they were 1% high and 2% for 50 bond lengths, and 1% high and 13% for 53 coordination numbers. No formation energy or thermal conductivity was compared.", "properties": {"density": {"bar": "met", "least_change_taken_as_resolved": "12%"}, "Young's modulus": {"bar": "missed, with an error in a change of 21% (23% among films), against a bar of 11% and 64% for predicting no change", "least_change_taken_as_resolved": "26%"}, "refractive index": {"bar": "missed, with an error in a change of 4.1% among films, against a bar of 3.5% and 19% for predicting no change", "least_change_taken_as_resolved": "7%"}, "dielectric constant κ": {"bar": "missed, with an error in a change of 37% (45% among films), against a bar of 15% and 90% for predicting no change", "least_change_taken_as_resolved": "57%"}, "Tauc gap": {"bar": "missed, with an error in a change of 23%, against a bar of 9% and 39% for predicting no change", "least_change_taken_as_resolved": "26%"}, "mean bond length": {"bar": "missed, with an error in a change of 2.7% among films, against a bar of 2% and 22% for predicting no change", "least_change_taken_as_resolved": "4%"}, "mean coordination number": {"bar": "missed, with an error in a change of 13% (15% among films), against a bar of 10% and 69% for predicting no change", "least_change_taken_as_resolved": "17%"}}}, "atoms_in_the_cell": {"Ge": 7, "O": 65, "Si": 24, "Sr": 3}, "density_g_per_cm3": 2.801, "youngs_modulus_gpa": 66.119, "mean_coordination": 4.294, "mean_bond_length_angstrom": 1.785, "formation_energy_ev_per_atom": -2.753, "static_dielectric_constant": 5.143, "refractive_index": 1.535, "tauc_gap_ev": 5.449, "bulk_modulus_gpa": 41.593, "shear_modulus_gpa": 26.768, "electronic_dielectric_constant": 2.326, "hse06_gap_between_levels_at_gamma_ev": 4.714, "failures": [], "structure_from_the_learned_potential": {"cubic_cell_side_angstrom": 11.399, "positions_angstrom": {"Ge": [[9.501, 10.439, 5.584], [7.25, 4.033, 3.43], [10.508, 8.702, 8.162], [8.416, 3.889, 6.158], [3.464, 2.504, 11.083], [4.393, 7.333, 4.8], [10.827, 5.151, 6.129]], "O": [[9.613, 1.006, 9.198], [9.181, 5.986, 0.126], [0.391, 7.53, 8.145], [9.157, 5.527, 6.678], [4.319, 4.495, 7.887], [9.246, 7.908, 9.104], [6.275, 1.21, 2.428], [5.649, 10.571, 0.912], [9.753, 0.413, 6.635], [6.696, 9.669, 6.706], [8.053, 8.757, 0.05], [9.721, 8.959, 6.618], [9.687, 10.642, 11.241], [5.044, 6.263, 6.093], [7.293, 8.084, 4.655], [8.926, 2.829, 7.505], [0.339, 4.917, 7.601], [6.571, 5.835, 0.148], [11.259, 5.552, 9.995], [2.729, 11.24, 8.27], [5.308, 6.941, 3.339], [7.711, 6.994, 2.165], [7.707, 10.0, 9.093], [1.114, 1.902, 7.862], [3.445, 9.457, 1.702], [1.731, 2.537, 11.336], [8.026, 10.708, 1.898], [10.812, 10.5, 4.447], [5.116, 8.092, 0.196], [11.316, 1.543, 1.722], [5.264, 10.842, 8.595], [4.914, 8.898, 5.305], [4.67, 6.33, 9.714], [1.168, 8.787, 5.354], [7.357, 5.568, 4.311], [4.561, 3.686, 5.429], [5.961, 10.216, 3.543], [7.361, 0.717, 7.692], [8.121, 4.392, 1.934], [1.901, 10.583, 3.555], [3.69, 4.07, 10.403], [11.294, 4.692, 1.139], [3.729, 10.104, 10.524], [7.972, 10.506, 4.821], [10.196, 3.791, 5.265], [4.263, 2.417, 1.185], [2.286, 5.856, 8.996], [0.025, 7.317, 0.457], [0.881, 9.616, 1.286], [9.902, 8.897, 1.913], [0.235, 6.285, 5.123], [4.092, 1.305, 10.014], [2.25, 0.34, 1.14], [6.779, 7.582, 9.546], [11.017, 10.14, 8.961], [3.283, 1.579, 6.298], [0.343, 0.65, 10.606], [1.322, 11.286, 6.089], [6.773, 4.49, 6.83], [4.064, 1.774, 3.775], [2.746, 6.895, 4.498], [0.632, 7.652, 3.016], [2.008, 3.278, 4.583], [5.664, 3.701, 2.88], [7.818, 2.994, 4.711]], "Si": [[5.762, 6.942, 10.687], [6.516, 9.568, 4.971], [0.987, 10.339, 4.868], [6.476, 11.019, 2.244], [6.705, 10.667, 7.98], [0.727, 6.054, 8.717], [3.72, 5.141, 9.226], [8.932, 9.778, 0.979], [5.022, 2.238, 2.579], [3.899, 11.234, 9.356], [0.01, 8.338, 1.697], [10.825, 5.824, 0.188], [5.167, 4.66, 6.518], [1.213, 7.416, 4.509], [4.48, 9.558, 0.459], [0.971, 1.228, 0.629], [6.913, 6.948, 3.559], [7.911, 5.779, 1.08], [8.894, 1.225, 7.72], [3.356, 2.605, 5.024], [2.077, 0.883, 7.153], [10.487, 11.258, 10.003], [7.989, 8.614, 9.861], [2.134, 10.363, 1.976]], "Sr": [[11.366, 2.983, 9.421], [0.17, 3.394, 3.135], [7.336, 7.083, 7.013]]}}, "structure_relaxed_by_dft": {"cubic_cell_side_angstrom": 11.379, "positions_angstrom": {"Ge": [[9.476, 10.415, 5.554], [7.236, 4.008, 3.437], [10.491, 8.677, 8.124], [8.417, 3.87, 6.145], [3.448, 2.51, 11.074], [4.409, 7.304, 4.755], [10.839, 5.087, 6.092]], "O": [[9.624, 0.984, 9.178], [9.143, 5.934, 0.082], [0.384, 7.495, 8.056], [9.184, 5.503, 6.666], [4.382, 4.55, 7.926], [9.253, 7.88, 9.098], [6.248, 1.262, 2.501], [5.612, 10.652, 0.916], [9.754, 0.404, 6.608], [6.67, 9.665, 6.676], [8.05, 8.755, 0.055], [9.661, 8.931, 6.6], [9.699, 10.62, 11.208], [5.063, 6.255, 6.061], [7.304, 8.08, 4.634], [8.934, 2.821, 7.503], [0.368, 4.861, 7.568], [6.536, 5.809, 0.174], [11.227, 5.566, 9.937], [2.717, 11.209, 8.263], [5.343, 6.905, 3.306], [7.758, 6.957, 2.158], [7.7, 9.951, 9.053], [1.036, 1.848, 7.877], [3.455, 9.434, 1.714], [1.72, 2.541, 11.36], [8.006, 10.758, 1.86], [10.797, 10.433, 4.423], [5.196, 8.137, 0.244], [11.269, 1.507, 1.724], [5.264, 10.839, 8.591], [4.907, 8.875, 5.261], [4.589, 6.382, 9.8], [1.163, 8.718, 5.351], [7.397, 5.552, 4.307], [4.503, 3.683, 5.471], [5.952, 10.208, 3.515], [7.369, 0.714, 7.683], [8.093, 4.34, 1.919], [1.91, 10.529, 3.573], [3.644, 4.075, 10.389], [11.276, 4.671, 1.076], [3.729, 10.083, 10.515], [7.95, 10.514, 4.791], [10.167, 3.741, 5.233], [4.303, 2.439, 1.166], [2.281, 5.857, 8.946], [11.348, 7.32, 0.445], [0.893, 9.598, 1.281], [9.88, 8.924, 1.932], [0.257, 6.214, 5.067], [4.06, 1.31, 9.997], [2.262, 0.35, 1.18], [6.78, 7.533, 9.546], [11.031, 10.102, 8.932], [3.194, 1.58, 6.28], [0.391, 0.626, 10.59], [1.287, 11.204, 6.114], [6.78, 4.479, 6.804], [3.957, 1.844, 3.754], [2.762, 6.869, 4.434], [0.622, 7.629, 2.994], [1.928, 3.349, 4.624], [5.616, 3.751, 2.926], [7.781, 2.957, 4.715]], "Si": [[5.755, 6.948, 10.707], [6.504, 9.557, 4.945], [0.983, 10.272, 4.876], [6.462, 11.06, 2.248], [6.697, 10.65, 7.959], [0.725, 6.033, 8.656], [3.712, 5.171, 9.238], [8.919, 9.795, 0.977], [4.982, 2.285, 2.604], [3.889, 11.211, 9.345], [11.371, 8.336, 1.69], [10.788, 5.82, 0.145], [5.172, 4.661, 6.519], [1.222, 7.365, 4.474], [4.494, 9.575, 0.477], [0.972, 1.213, 0.648], [6.948, 6.929, 3.548], [7.897, 5.736, 1.072], [8.907, 1.215, 7.704], [3.276, 2.645, 5.041], [2.023, 0.853, 7.159], [10.513, 11.225, 9.975], [7.987, 8.58, 9.848], [2.143, 10.335, 1.991]], "Sr": [[11.315, 2.988, 9.44], [0.121, 3.399, 3.092], [7.381, 7.075, 6.984]]}}, "run_times": ["melt and quench on the learned potential PET-MAD-S 1.6, 6 runs (99 to 102 atoms): 6,241 to 8,383 s each on 4 vCPUs (AMD EPYC).", "r²SCAN+rVV10 relaxation in VASP, 6 runs (99 to 102 atoms): 537 to 3,781 s each on 16 vCPUs (AMD EPYC, Intel Xeon).", "r²SCAN response to a field in VASP, 4 runs (99 to 101 atoms): 1,097 to 1,694 s each on 16 vCPUs (AMD EPYC, Intel Xeon).", "r²SCAN+rVV10 force constants in VASP, 4 runs (99 to 101 atoms): 885 to 1,336 s each on 16 vCPUs (AMD EPYC).", "r²SCAN+rVV10 elastic constants in VASP, 6 runs (99 to 102 atoms): 1,447 to 4,036 s each on 16 vCPUs (AMD EPYC, Intel Xeon).", "HSE06 levels in VASP, 4 runs (99 to 101 atoms): 164 to 196 s each on 16 vCPUs (AMD EPYC, Intel Xeon).", "r²SCAN optical spectrum in VASP, 4 runs (99 to 101 atoms): 455 to 1,317 s each on 16 vCPUs (AMD EPYC, Intel Xeon).", "r²SCAN response to a field in VASP (again, by damped steps, as the Born charges had missed their sum rule) (101 atoms): 2,378 s on 16 vCPUs (Intel Xeon)."]}